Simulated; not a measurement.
{"formula": "Na2In2GeSe6", "space_group": "Cc", "property": "relaxed structure and ground state", "method": {"name": "vdW-DF3-opt2", "program": "VASP 6.6.1", "in_general": "The crystal is relaxed with density functional theory in VASP, a plane-wave PAW code, using vdW-DF3-opt2, a nonlocal van der Waals functional, with spin. DFT starts from a learned potential's guess (PET-MAD or PET-OMat) where that lies near the starting structure, and from the starting structure too where the guess goes far. A few collinear magnetic orders are tried wherever a moment survives, and the relaxation keeps the starting symmetry unless such an order lowers it. All this is at 0 K, for perfectly ordered crystals, without zero-point energy, spin–orbit coupling or a Hubbard U. VASP gives the energies, forces and stresses, and our own optimiser moves the atoms and the cell, with the stress corrected for the finite cutoff."}, "caution": "Some of these results are doubtful; see the notes after them.", "structure": {"cell": {"a": 12.758, "b": 8.107, "c": 12.871, "beta": 109.09}, "sites": [["Na", "4a", 0, 0.0769, 0], ["Na", "4a", 0.2172, 0.303, 0.673], ["In", "4a", 0.0357, 0.4206, 0.3142], ["In", "4a", 0.3482, 0.0644, 0.0088], ["Ge", "4a", 0.2894, 0.2291, 0.2551], ["Se", "4a", 0.0176, 0.2759, 0.4872], ["Se", "4a", 0.2057, 0.0015, 0.8105], ["Se", "4a", 0.2096, 0.2626, 0.062], ["Se", "4a", 0.2509, 0.4635, 0.3498], ["Se", "4a", 0.4121, 0.2032, 0.627], ["Se", "4a", 0.4856, 0.2376, 0.2978]], "relaxed_in": "vdW-DF3-opt2", "starting_structure": "a measured one from the Crystallography Open Database", "before_relaxation": {"space_group": "Cc", "cell": {"a": 12.707, "b": 8.116, "c": 12.76, "beta": 108.7}, "sites": [["Na", "4a", 0, 0.0736, 0], ["Na", "4a", 0.2173, 0.317, 0.6601], ["In", "4a", 0.0325, 0.4233, 0.3082], ["In", "4a", 0.3487, 0.0663, 0.0032], ["Ge", "4a", 0.2877, 0.2244, 0.2525], ["Se", "4a", 0.0147, 0.2762, 0.4789], ["Se", "4a", 0.208, 0.006, 0.8069], ["Se", "4a", 0.2128, 0.2582, 0.0606], ["Se", "4a", 0.2452, 0.4588, 0.341], ["Se", "4a", 0.4122, 0.1953, 0.6214], ["Se", "4a", 0.4817, 0.2344, 0.2987]]}}, "values": {"volume_Å3_per_atom": 28.59, "density_g_per_cm3": 4.34, "formation_energy_eV_per_atom": -0.651, "band_gap_eV": 1.26, "least_direct_gap_eV": 1.28, "magnetic_order": "none"}, "measured": ["Measured at an unlisted temperature: a = 12.707 Å, b = 8.116 Å, c = 12.760 Å and β = 108.70° (Zhou et al., Dalton Transactions, 2016; COD 7038848). The relaxed volume is 0.9% larger. In the measured cell, the relaxed fractional coordinates put every atom within 0.16 Å of its measured place."], "notes_on_the_results": {"notes": ["Relaxed Na₂In₂GeSe₆: space group Cc, 22 atoms in the primitive cell, 28.59 Å³ per atom, 4.34 g/cm³", "Neighbours: Na1 has 5 Se at 2.88 to 3.15 Å [distorted NaSe₅ trigonal bipyramid]. Na2 has 4 Se (1 at 2.86, 2 at 2.88 and 1 at 3.05 Å) [NaSe₄, with angles of 95 to 125°]. In1 and In2 have 4 Se at 2.59 to 2.65 Å [InSe₄ tetrahedron, angles 93 to 119°]. Ge has 4 Se (2 at 2.37, 1 at 2.38 and 1 at 2.39 Å) [GeSe₄ tetrahedron, angles 104 to 120°]. Se1 and Se5 have 2 In at 2.59 to 2.62 Å and 2 Na at 2.86 to 2.88 Å. Se2, Se3 and Se6 have 1 Ge at 2.37 to 2.38 Å, 1 In at 2.64 to 2.65 Å and 1 Na at 2.94 to 3.05 Å. Se4 has 1 Ge at 2.39 Å, 1 In at 2.65 Å and 2 Na at 2.88 and 3.15 Å. The shortest In–Ge distance is 3.73 Å, Na–Ge 3.75 Å and In–In 3.99 Å.", "DFT ends in this structure from a learned potential's guess. From the starting structure it ends in a similar one, which isn't clearly lower.", "Formation energy: −0.651 eV per atom, from bcc Na (space group Im-3m), tetragonal In (space group I4/mmm), Ge (space group Fd-3m) and trigonal Se (space group P3_121).", "Magnetism: no moments survive from a start with parallel spins.", "Band gap (vdW-DF3-opt2): 1.26 eV, indirect, from a point near k = (0, 0.25, 0) to Γ. At their nearest, the two edges' k-points lie 0.19 Å⁻¹ apart. The least direct gap is 1.28 eV, at Γ. Here k is in the reciprocal axes of the conventional cell."]}, "run_times": {"this_calculation": ["The learned potential PET-MAD, first guess at the structure, which DFT may not use (22 atoms): 12 s on 4 vCPUs (AMD EPYC).", "VASP, vdW-DF3-opt2 single point, 4 runs (22 atoms): from 77 s (9 k-points, spin-polarised, light settings) to 3.4 min (32 k-points) on 32 vCPUs (AMD EPYC), summing to 11 min.", "The learned potential PET-OMat, finite-difference Hessian to precondition DFT's relaxation, 3 runs (22 atoms): 11 to 13 s each on 4 vCPUs, summing to 35 s.", "VASP, vdW-DF3-opt2 relaxation, 3 runs (22 atoms): from 2.5 min (15 k-points, 3 steps) to 4.3 min (9 k-points, 4 steps) on 32 vCPUs, summing to 10 min.", "VASP, vdW-DF3-opt2 single point with band energies (22 atoms, 18 k-points, bands at 64 k-points): 7.7 min on 32 vCPUs (AMD EPYC).", "Together these used 15 vCPU-hours."]}}